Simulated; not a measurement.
{"formula": "Fr3OI", "space_group": "P6_3/mmc", "property": "refractive index and optical absorption", "method": {"name": "r²SCAN+rVV10 by independent particles, moved to HSE06's gap, without excitons, local fields, phonons or spin–orbit coupling", "program": "dft", "known_error": "In our tests on 54 crystals with direct gaps over 1.2 eV, it missed the refractive index measured below the gap by 3% on average, while Abbe numbers were about a quarter too high, and absorption near the edge was often only half the measured."}, "notes": ["If p, d or f levels of I form a band edge, spin–orbit coupling mixes them, which can brighten a weak or forbidden transition, though not one that parity forbids, and can shrink the spread between polarisations.", "The onsets share the error of HSE06's gap. In our tests on 150 semiconductors to which it gave 1 to 4 eV, HSE06 missed the measured gap by 0.3 eV on average, and was up to about 1 eV too narrow in ionic ones.", "The remaining notes are on the crystal's structure and ground state.", "Nearly all the compounds of Fr from which the hull is built are copies of like elements' compounds, so a missing competing phase is likelier than usual.", "The gap in r²SCAN+rVV10 is typically 20 to 30% too narrow, by our tests."], "structure": {"cell": {"a": 8.153, "c": 7.172}, "sites": [["Fr", "6h", 0.8413, 0.6826, 0.25], ["O", "2a", 0, 0, 0], ["I", "2c", "1/3", "2/3", 0.25]], "relaxed_in": "r²SCAN+rVV10", "starting_structure": "a guess, made by putting other elements into another crystal's structure, with its cell estimated from like compounds, by learned potentials and a fit to DFT's volumes"}, "values": {"refractive_index_at_long_wavelengths": 1.92, "electronic_permittivity": 3.68, "refractive_index_at_589_nm": 2.0, "refractive_index_at_589_nm_by_polarisation": {"across c": 1.99, "along c": 2.02}, "birefringence_at_long_wavelengths": 0.011, "birefringence_at_589_nm": 0.027, "abbe_number": null, "onset_of_direct_absorption_at_1_per_μm_eV": 2.68, "onset_above_band_gap_eV": 0.22, "onset_of_direct_absorption_at_10_per_μm_eV": 4.02, "direct_absorption_at_589_nm_per_μm": 0, "efficiency_of_an_ideal_solar_cell_0.5_μm_thick_by_direct_absorption_percent": 8.8}, "ground_state": {"method": "r²SCAN+rVV10", "program": "dft", "energy_above_hull_meV_per_atom": 0, "magnetic_order": "none"}, "notes_on_the_results": {"notes": ["Every transition is moved up by 0.70 eV, which makes the least direct gap 2.48 eV, as in HSE06. That is also its band gap, to within 0.02 eV.", "The transition across r²SCAN+rVV10's least direct gap, at Γ, is weak: its Kane energy 2|p|²/m is 0.61 eV, as a mean over polarisations (0.00 across c and 1.8 along c). The first transition at that point whose mean Kane energy is 1 eV or more lies 1.63 eV higher.", "Some polarisation reaches 1 per μm at 2.52 eV, and at 2.74 eV all of them do, a spread of 0.22 eV. By axis, it is first reached at 2.74 eV across c and 2.52 eV along c.", "Up to 9 eV, the mean ε₂, smoothed by 0.1 eV, has peaks of 2.9 at 4.4 eV, 3.0 at 5.2 eV and 4.6 at 6.8 eV.", "The mean index rises by 0.0890 from 656 to 486 nm, for an Abbe number of 11.2, which doesn't count, since the crystal absorbs at or near those wavelengths.", "Sunlight (AM1.5G) offers 6.7 mA/cm² above the band gap of 2.46 eV, of which a film 500 nm thick on a mirror, with no reflection at its front, absorbs 4.4. With only the radiative loss of a perfect absorber with that gap, a film's efficiency would be 8.8%.", "Spin–orbit coupling, which is left out, narrows the band gap by 0.11 eV, but hardly changes the least direct one.", "The remaining notes are on the crystal's structure and ground state.", "Rough estimates put some other structures of this formula higher. They rest partly on a stored DFT result in the DFT code's r²SCAN, shifted by a fit to the scale of the DFT code's r²SCAN+rVV10, and partly on a structure that a learned potential relaxed, and DFT didn't."]}, "run_times": {"this_property": ["HSE06 single point with band energies (10 atoms, 36 k-points, bands at 2 k-points): 35 s on 32 vCPUs (Intel Xeon).", "r²SCAN+rVV10 single point with independent-particle optics, 2 runs (10 atoms, 4×4×4 k-mesh): 55 s (1 k-point for the optics, 23 empty bands) and 13 min (69 empty bands, k·p interpolation between the k-points) on 4 vCPUs (Intel Xeon).", "Together these used 76 vCPU-minutes."]}}